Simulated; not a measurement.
{"property": "adsorption energy", "adsorbate": "CH2F2", "adsorbate_name": "difluoromethane", "adsorbate_formula": "CH2F2", "surface": "bare monoclinic HfO₂(-111)", "series": ["Adsorption of the fluoromethanes on bare monoclinic HfO₂(-111), changing the number of F", "Adsorption of compounds of C on bare monoclinic HfO₂(-111), changing the ligands", "Adsorption of CH2F2 on bare oxides, changing the oxide", "Adsorption of CH2F2 on monoclinic HfO₂(-111), changing how the surface is ended"], "definition": "The energy of the slab with one adsorbate, less those of the relaxed clean slab and the free adsorbate, so that a negative one means binding. It has no zero-point, thermal or spin–orbit term.", "method": "Plane-wave PAW DFT, with a dipole correction and Gaussian smearing of 0.01 eV, extrapolated to none. r²SCAN+rVV10 relaxed the slabs at a cutoff of 570 eV with the Γ point. rev-vdW-DF2, RPBE-D3, HSE06-D3 and ωB97M-V are self-consistent single points on those structures, at 510 eV (570 for ωB97M-V). D3 is the dftd3 library's, with zero damping for RPBE and Becke–Johnson damping for HSE06. The free adsorbate is in a box, at Γ. The DFT code's cutoffs are the middle of a smooth edge, and its single points have its search for lower electronic states. The slab's runs have no spin, and that with the adsorbate was tested for a magnetic state.", "slab": "The slab was cut from the bulk crystal, with 3 trilayers, of which the lowest is held. Its back is bare and relaxed. Its cell has 72 O and 36 Hf, and one adsorbate on one side, which is 0.76 per nm².", "search": "The learned potential PET-MAD with D3 proposed poses from 80 starts and 48 further moves. DFT took a few steps in 10 trials, and went on to relax 4. The search was for the whole molecule, and didn't look for its reactions, whose products may lie much lower. Starts were put in contact, so a barrier may lie between the gas and a structure here.", "known_errors": "Against 25 measured energies of small molecules on bare MgO, TiO₂ and ZnO, r²SCAN+rVV10 passed our check. It missed them by 0.12 eV on average (20% of their mean), always binding too strongly, and changes between like cases by 0.08 eV (23%). The other methods' errors in the energies were 9% in rev-vdW-DF2, 17% in RPBE-D3, 24% in HSE06-D3 and 19% in ωB97M-V. None of those adsorbates had F, so this case counts as unchecked. In 76 adsorptions of molecules on silicon and, less often, its oxide and nitride, mostly weak ones, the mean differences from our values corrected to CCSD(T) were 8% (0.05 eV) for r²SCAN+rVV10, 10% for rev-vdW-DF2, 12% for ωB97M-V, 15% for RPBE-D3 and 17% for HSE06-D3. In 70 random cases, two searches that were at least as thorough as this one differed by over 0.05 eV in five (by up to 1.2 eV, or about 50%), and in a sixth only one of them found a minimum with the molecule whole. So a lower structure is missed in a few per cent or more. In 25 cases, 1.3 to 2 times the area moved the energy by 0.02 eV on average (1%), and 0.19 at most. In 27 cases on nine crystalline faces, a slab half as thick again moved it by 0.01 eV on average (1%) and 0.08 at most, but on rutile TiO₂(110) the thickness moved it by up to 0.3 eV (12%).", "adsorption_energy_eV": {"r²SCAN+rVV10": -0.88, "rev-vdW-DF2": -0.65, "RPBE-D3": -0.45, "HSE06-D3": -0.7, "ωB97M-V": -0.88}, "agreement": "The 5 functionals agree on the sign. They span 0.43 eV, or 49% of r²SCAN+rVV10's value.", "log10_of_the_desorption_rate_per_s": {"about": "Only an estimate, which takes the binding energy for the barrier. Its prefactor of 1e16 per second is assumed, and could be off by two or three powers of ten. Each 0.1 eV of error in the energy is about another, and r²SCAN+rVV10 mostly binds too strongly, so the true rate is probably higher, and may lie outside the range. A reaction may come first.", "150 °C": {"r²SCAN+rVV10": 6, "range_over_the_functionals": [6, 11]}, "300 °C": {"r²SCAN+rVV10": 8, "range_over_the_functionals": [8, 12]}}, "in_r²SCAN+rVV10": {"geometry": {"about": "A bond here is a distance within 0.4 Å of the sum of two covalent radii, or 0.3 Å with H.", "binding": "2 of its F are each bonded to 1 Hf of the surface.", "bonds_to_the_surface": {"adsorbate F (which had bonds to 1 C) to surface Hf (which had bonds to 6 O)": {"ang": [2.47, 2.59], "bond_index_ICOBI": [0.15, 0.12]}}, "height_of_its_lowest_F_over_the_outermost_O_ang": 1.08, "its_most_changed_bonds_free_and_adsorbed_ang": {"C–F": [[1.36, 1.387], [1.359, 1.385]], "C–H": [[1.092, 1.087], [1.092, 1.093]]}, "largest_move_in_the_slab_but_for_H_ang": {"O": 0.13}, "shortest_distance_to_its_periodic_images_ang": 9.7}, "parts_of_the_energy_eV": {"straining_the_slab": 0.11, "straining_the_adsorbate": 0.04, "joining_the_two_in_those_shapes": -1.03}, "rVV10's_term_within_the_whole_eV": -0.25, "bader_charges_e": {"net_on_the_adsorbate's_atoms": -0.02, "at_its_closest_bonds_before_and_after": {"adsorbate F (which had bonds to 1 C)": [-0.67, -0.69], "surface Hf (which had bonds to 6 O)": [2.69, 2.71]}}, "dipole_of_the_free_adsorbate_debye": 1.88, "shift_of_the_vacuum_level_on_adsorption_eV": -0.57, "vibrations": {"about": "Harmonic and unscaled. The slab is fixed. Modes against the surface are rough, and those under 100 cm⁻¹ aren't listed.", "free_per_cm": [3103, 3029, 1525, 1446, 1267, 1182, 1109, 1067, 528], "adsorbed_per_cm": [3159, 3025, 1516, 1463, 1284, 1178, 1039, 949, 508, 247, 187, 146, 118], "change_of_zero_point_energy_on_adsorption_eV": 0.05}, "other_relaxed_structures": [{"binding": "2 of its F are each bonded to 1 Hf of the surface.", "closest_bonds": ["adsorbate F (which had bonds to 1 C) to surface Hf (which had bonds to 6 O), 2.52 Å", "adsorbate F (which had bonds to 1 C) to surface Hf (which had bonds to 6 O), 2.53 Å"], "energy_from_the_same_zero_eV": -0.77}, {"binding": "1 of its F is bonded to 1 Hf of the surface.", "closest_bonds": ["adsorbate F (which had bonds to 1 C) to surface Hf (which had bonds to 6 O), 2.36 Å"], "energy_from_the_same_zero_eV": -0.72}], "structure": {"about": "In Å, from the slab's nearest atom, with z along the outward normal.", "cell_ang": [[11.87, 0.0, 0.0], [-4.945, 11.033, 0.0], [0.0, 0.0, 26.0]], "adsorbate": ["C -0.14 -2.67 1.63", "H -0.10 -2.78 2.71", "H 0.03 -1.67 1.22", "F -1.40 -3.10 1.22", "F 0.78 -3.56 1.09"], "nearest_atoms_of_the_slab": ["O 0.00 0.00 0.00", "Hf -2.14 -3.02 -1.13", "O -0.14 -2.42 -1.25", "Hf 1.01 -4.23 -1.41", "O -0.91 -4.78 -1.02", "O 2.92 -4.65 -0.57", "O -3.33 -4.58 -0.44", "Hf 1.10 -0.78 -1.47", "O -2.73 -0.94 -0.54", "O 2.93 -0.88 -0.44", "O 2.24 -2.67 -2.13", "Hf -1.52 0.92 -0.91"]}}, "orbital_levels_from_the_vacuum_eV": {"about": "A thin slab's edges differ from a thick crystal's, and may be those of either face. An empty level within 1.2 eV of the vacuum is left out.", "r²SCAN+rVV10": {"clean_slab_over_the_whole_zone": {"highest_filled": -6.84, "lowest_empty": -2.36}, "free_adsorbate": {"highest_filled": -8.54}, "clean_slab_on_the_mesh": {"highest_filled": -6.86, "lowest_empty": -2.3}, "with_the_adsorbate_on_the_mesh": {"highest_filled": -6.29, "lowest_empty": -1.74, "shares_of_those_on_the_adsorbate": [0.0, 0.0]}}, "HSE06": {"clean_slab_over_the_whole_zone": {"highest_filled": -7.52, "lowest_empty": -1.91}, "free_adsorbate": {"highest_filled": -9.6}, "with_the_adsorbate_on_the_mesh": {"highest_filled": -6.98, "lowest_empty": -1.3, "shares_of_those_on_the_adsorbate": [0.0, 0.01]}}}, "runs_below": "They are those on the slab with its adsorbate, and any that ran out of memory. The references' had like inputs, and are left out with their warnings. The first steps were stopped after six on purpose, which the DFT code can call a failure.", "run_times": ["search for poses with the learned potential PET-MAD-S 1.6.0 and D3 (113 atoms): 1,552 s on 16 vCPUs (AMD EPYC).", "r²SCAN+rVV10 first steps from several poses in the DFT code, 3 runs (113 atoms): 444 to 817 s each on 8 vCPUs (Intel Xeon).", "r²SCAN+rVV10 relaxation, 2 runs (113 atoms): 129 to 219 s each on 8 vCPUs (AMD EPYC).", "r²SCAN+rVV10 forces at displaced structures, for vibrations, in the DFT code (113 atoms): 2,589 s on 8 vCPUs (Intel Xeon).", "r²SCAN+rVV10 single point, 3 runs (113 atoms): 337 to 542 s each on 8 vCPUs (AMD EPYC, Intel Xeon).", "rev-vdW-DF2 and RPBE single points (113 atoms): 99 s on 8 vCPUs (Intel Xeon).", "HSE06 single point (113 atoms): 1,298 s on 8 vCPUs (Intel Xeon).", "run in the DFT code that needed more memory: 2,069 s on 8 vCPUs (Intel Xeon).", "ωB97M-V single point (113 atoms): 1,721 s on 16 vCPUs (AMD EPYC)."]}